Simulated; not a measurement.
{"material": "Fm-3m Pd(100) on R32 Ni₃S₂(10-11)", "family": "joints between two conductors", "design": {"substrate": "Ni3S2", "film": "Pd", "fit": 1}, "method": "One abrupt interface between two stoichiometric slabs in vacuum, at 0 K, with the film strained to the substrate. Indices are on the axes of each space group's standard setting. Each crystal was relaxed beforehand in r²SCAN+rVV10 in VASP. The learned potential PET-MAD ranked its faces and endings, and with D3 chose the arrangement, and but for magnetic metals and some other magnets set the film's thinning and inner displacements and each slab's far face, which DFT holds as they are. r²SCAN+rVV10 in our DFT code (PAW, 480 eV, dipole correction) relaxed up to 6 Å on each side of the interface, and the same atoms of each slab alone, for up to three pairs of endings. The values are those of the pair with the highest work of separation less the cost of its two cuts, which is the potential's less what the bare slabs gain in DFT.", "check_against_measurements": {"summary": "The works were compared with published values for 30 pairs. The 6 pairs of solid elements, whose values rest on estimated surface energies, were 0.27 J/m² off (root mean square), but the 24 of a metal on a carbide, nitride or boride, mostly measured as liquid drops and then raised by 28% (the median by which the solid metals' calculated surface energies exceed their liquids' measured surface tensions), were 1.3 J/m² too high on average, and their differences hardly beat predicting none (1.15 against 1.26 J/m²). The work functions of 41 faces, nearly all of elements, were 0.31 eV off, and 0.11 eV too low on average. Works between other compounds, and the distance, are unchecked. About a fifth of the library was added after this comparison: most of its magnets, ordered alloys and semimetals, every crystal of over 24 atoms, and those with Pr, Nd or a noble gas.", "properties": {"work of separation": {"bar": "missed, with an error in a change of 1.18 J/m², against a bar of 0.45 and 1.44 for predicting no change", "least_change_taken_as_resolved": "1.45 J/m²"}, "contact potential": {"bar": "missed, with an error in a change of 0.41 eV, against a bar of 0.30 and 0.82 for predicting no change", "least_change_taken_as_resolved": "0.45 eV"}}}, "warnings": ["Nothing tests how far the two crystals would react in time, or whether this interface could be grown. Other faces, endings or oxygen contents can give very different values."], "substrate": {"formula": "Ni3S2", "space_group": "R32", "lattice_lengths_A": [5.659, 5.659, 7.032], "face": "(10-11)", "cells_in_the_ending": 1, "outer_planes_before_relaxing": "NiS, Ni at 1.0 Å, NiS at 2.0 Å", "on_the_relaxed_bare_face": "each element's outermost atom lies at a depth of 0.0 Å for S and 0.1 Å for Ni", "bare_work_function_eV": 4.69}, "film": {"formula": "Pd", "space_group": "Fm-3m", "lattice_lengths_A": [3.897, 3.897, 3.897], "face": "(100)", "cells_in_the_ending": 1, "outer_planes_before_relaxing": "Pd, Pd at 1.9 Å", "note": "The lattice lengths are the unstrained crystal's, and the bare levels the strained film's.", "bare_work_function_eV": 5.14}, "fit": "2 cells of Pd(100) on 1 of Ni₃S₂(10-11), with [010] along [1-10-1], in 16.2 Å² and 27 atoms; the film is strained by +3.7% and +2.7% in the plane and −5.0% along its normal", "values": {"work_of_separation_J_per_m2": 2.73, "shortest_distance_across_A": 2.3, "contact_potential_eV": 0.44}, "standard_errors": {}, "definitions": {"work_of_separation_J_per_m2": "The energy to part the interface into two relaxed slabs, with the film still strained.", "shortest_distance_across_A": "The shortest distance between an atom of the substrate and one of the film.", "contact_potential_eV": "The film's work function less the substrate's, on the bare faces that join."}, "search": ["the learned potential PET-MAD, with D3's dispersion, relaxed 32 placings, and has a work of separation of 2.95 J/m² for this one", "Ni₃S₂ ends, before relaxing and in one cell of its face, in NiS, Ni at 1.0 Å, NiS at 2.0 Å"], "other_endings": [], "bonding": "shortest distance across 2.30 Å (Pd–S, the film's atom first); contacts within 1.17 times their covalent radii and 0.7 Å of both atoms' shortest: Pd–S 12.4 per nm² at 2.30–2.42 Å, Pd–Ni 18.6 per nm² at 2.52–2.80 Å", "structure": {"cell_A": [[4.021, 0.0, 0.0], [0.039, 4.021, 0.0], [0.0, 0.0, 34.56]], "symbols": "Ni S Ni S Ni Ni S Ni S Ni Ni S Ni S Ni Pd Pd Pd Pd Pd Pd Pd Pd Pd Pd Pd Pd", "substrate_atoms": 15, "positions_from_the_learned_potential_A": [[3.02, 0.22, 6.86], [1.02, 1.05, 6.73], [1.1, 3.07, 7.72], [3.12, 3.1, 8.75], [0.12, 1.11, 8.82], [3.05, 0.04, 10.75], [1.07, 1.04, 10.8], [1.09, 3.03, 11.78], [3.08, 3.05, 12.76], [0.04, 1.05, 12.8], [3.02, 4.01, 14.75], [0.99, 1.0, 14.8], [1.04, 2.99, 15.85], [3.02, 3.07, 16.79], [3.94, 1.0, 16.76], [2.15, 2.54, 27.83], [2.13, 0.53, 26.01], [2.15, 2.54, 24.18], [2.13, 0.52, 22.35], [2.15, 2.52, 20.5], [2.07, 0.5, 18.51], [0.12, 0.53, 27.83], [0.14, 2.54, 26.01], [0.12, 0.53, 24.18], [0.14, 2.54, 22.34], [0.12, 0.53, 20.5], [0.16, 2.57, 18.71]], "relaxed_positions_A": [[3.02, 0.22, 6.86], [1.02, 1.05, 6.73], [1.1, 3.07, 7.72], [3.12, 3.1, 8.75], [0.12, 1.11, 8.82], [3.05, 0.04, 10.75], [1.07, 1.04, 10.8], [1.09, 3.03, 11.78], [3.09, 3.05, 12.76], [0.05, 1.05, 12.79], [3.03, 4.02, 14.75], [1.0, 1.01, 14.81], [1.05, 3.0, 15.86], [3.02, 3.09, 16.81], [3.95, 1.02, 16.77], [2.16, 2.54, 27.83], [2.14, 0.53, 26.01], [2.16, 2.54, 24.18], [2.13, 0.52, 22.36], [2.14, 2.52, 20.52], [2.06, 0.51, 18.51], [0.13, 0.53, 27.83], [0.15, 2.54, 26.01], [0.13, 0.53, 24.18], [0.14, 2.54, 22.36], [0.12, 0.55, 20.53], [0.16, 2.58, 18.73]], "largest_force_eV_per_A": 0.022}, "run_times": ["structure search with the learned potential PET-MAD and D3 (27 atoms): 62 s on 16 vCPUs (AMD EPYC).", "r²SCAN+rVV10 relaxation of a slab in our DFT code, 3 runs (12 to 27 atoms): 22 to 64 s each on 16 vCPUs (Intel Xeon).", "r²SCAN+rVV10 single point of a slab in our DFT code, 3 runs (12 to 27 atoms): 15 to 86 s each on 16 vCPUs (Intel Xeon)."]}